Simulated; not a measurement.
{"formula": "EuCu2Ga3", "space_group": "P6/mmm", "property": "relaxed structure and formation energy", "method": {"name": "r²SCAN", "program": "dft", "known_error": "On alloys and other crystals with few anions or none in our tests, it missed measured formation enthalpies by 0.05 eV per atom and volumes by 1.5% on average. Its competing phases and elements may have used any of our builds. Put on one zero, their energies agreed within 0.13 meV per atom in nine of ten, but about one magnetic run in fifty ended in another state."}, "notes": ["A learned potential took the relaxation's first steps, and DFT finished it. No distortion of lower symmetry was looked for, except any that an order of spins or orbitals brings, so the crystal may be unstable against one.", "The hull is built from a list of measured and predicted phases of these elements, in the same method. Most of those were relaxed by a learned potential and then loosely by DFT, which in a few left the potential's cell as it was.", "In our tests the cohesive energies of 22 transition metals missed by 0.4 eV per atom on average, and a compound carries its elements' errors in proportion.", "The states at the Fermi level are averaged over about 0.1 eV.", "Our list of phases has no other structure of this formula, so none was compared.", "r²SCAN puts Eu's filled 4f levels too high, which narrows the gap of a compound of divalent Eu or closes it, and its volume can be 5% too small. It also binds trivalent Eu too weakly, by about 0.6 eV for each Eu atom beyond its usual error, in our test against measurement.", "r²SCAN can choose the wrong magnetic order in a metal."], "structure": {"cell": {"a": 5.37, "c": 4.061}, "sites": [["Eu", "1a", 0, 0, 0], ["Cu", "2c", "1/3", "2/3", 0], ["Ga", "3g", 0.5, 0, 0.5]], "relaxed_in": "r²SCAN", "before_relaxation": {"source": "a calculated one from the Open Quantum Materials Database", "space_group": "P6/mmm", "cell": {"a": 5.384, "c": 4.111}, "sites": [["Eu", "1a", 0, 0, 0], ["Cu", "2c", "1/3", "2/3", 0], ["Ga", "3g", 0.5, 0, 0.5]]}}, "values": {"formation_energy_eV_per_atom": -0.392, "energy_above_hull_meV_per_atom": 20, "cohesive_energy_eV_per_atom": 3.47, "band_gap_eV": 0.0, "states_at_fermi_level_per_eV_per_atom": 0.39, "unenhanced_sommerfeld_coefficient_mJ_per_K2_per_mol_of_atoms": 0.91, "density_g_per_cm3": 7.99, "volume_Å3_per_atom": 16.9, "magnetic_order": "antiferromagnetic", "kind_of_order_is_decided_in_this_method": true, "net_moment_μB_per_formula_unit": 0.0, "dimensions_of_bonding": 3, "is_polar": false, "nearest_neighbours_Å": {"Cu–Ga": 2.55, "Eu–Cu": 3.1}, "neighbours": {"Eu": "6 Cu at 3.10 Å and 12 Ga at 3.37 Å", "Cu": "6 Ga at 2.55 Å, 3 Eu at 3.10 Å and 3 Cu at 3.10 Å", "Ga": "4 Cu at 2.55 Å, 4 Ga at 2.68 Å and 4 Eu at 3.37 Å [icosahedron]"}, "lowest_mixture_of_other_formulas": [{"formula": "EuCuGa3", "space_group": "I4mm", "share_of_atoms": 0.833, "formation_energy_eV_per_atom": -0.495}, {"formula": "Cu", "share_of_atoms": 0.167}], "energy_above_that_mixture_meV_per_atom": 20}, "notes_on_the_results": {"notes": ["The formation energy is relative to distorted bcc Eu (antiferromagnetic in r²SCAN), fcc Cu and α-Ga.", "The relaxed crystal is itself among the listed phases, one built by analogy with a form of EuCu₂Al₃."]}, "run_times": {"relaxation_and_ground_state": ["The learned potential PET-OMat, first guess at the structure, which DFT may not use (6 atoms): 12 s on 4 vCPUs (AMD EPYC).", "r²SCAN single point, 7 runs (spin-polarised): from 9 s (6 atoms, 150 k-points) to 23 s (12 atoms, 245 k-points, light settings) on 4 vCPUs (Intel Xeon), summing to 1.8 min.", "r²SCAN single point, 3 runs (12 atoms, spin-polarised): from 13 s (240 k-points, light settings) to 18 s (486 k-points) on 16 vCPUs (Intel Xeon), summing to 46 s.", "r²SCAN relaxation, 3 runs (spin-polarised): from 9 s (6 atoms, 441 k-points, 5 steps) to 16 s (6 atoms, 972 k-points, 4 steps) on 16 vCPUs (Intel Xeon), summing to 37 s.", "r²SCAN single point (12 atoms, 486 k-points, spin-polarised): 39 s on 16 vCPUs (Intel Xeon).", "r²SCAN relaxation (12 atoms, 486 k-points, spin-polarised, 4 steps): 3.6 min on 16 vCPUs (Intel Xeon).", "r²SCAN single point with band energies (12 atoms, 486 k-points, bands at 95 k-points, spin-polarised): 23 s on 16 vCPUs (Intel Xeon).", "Together these used 1.7 vCPU-hours."]}}